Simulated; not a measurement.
{"formula": "Fe4Pd5Cu", "space_group": "P4/mmm", "property": "orbital make-up of the electronic states", "method": {"name": "r²SCAN, with Löwdin's projections of the states", "program": "our DFT code", "known_error": "In our tests on 61 crystals, our DFT code and VASP agreed within 0.05 eV on a centre and 1 point on a share nine times in ten, but another choice of orbitals often changes a share by 10 to 60% of itself, and typically moves a centre by 0.1 eV, or by 0.3 for an early metal's d and 0.7 for a metal's p."}, "notes": ["Our DFT code projects the states on free atoms' orbitals, made orthogonal by Löwdin's method, and our own script averages over energy, so counts and shares are approximate.", "A shell's centre is the mean energy of the middle 80% of its filled states, over all its element's atoms, and its marks are the means around their 10% and 90% points. Its count includes its share of the bonds, so a formally empty shell has one too.", "Energies are from the Fermi level, and states are counted down to −12 eV. A shell may have gaps between its marks, so its centre is a mean and needn't be a level. Weight in a distant band can pull a mark far out, and the centre too.", "Densities of states are of both spins, and are converged to about 5%, except beside narrow peaks and in dips. Those at the Fermi level are averaged over about 0.1 eV, so beside a steep edge they take in its tail.", "The rest of the states lies in shells that aren't named, such as most elements' outer s, or in no orbital, as between the atoms. Most metals' empty p shells aren't projected on, so their neighbours' counts and shares take in part of that weight.", "The remaining notes are on the crystal's structure and ground state.", "r²SCAN puts the magnetic metals Cr, Fe and Co too low in energy beside many of their compounds, so one that has been made can seem unstable, most of all where that element is among its competing phases.", "r²SCAN can give a metal moments that are too large, or that the real one lacks, and can choose the wrong order."], "values": {"filled_shells": {"Fe 3d": {"electrons_per_atom": 6.5, "centre_eV": -3.26, "lower_mark_eV": -5.3, "upper_mark_eV": -0.7}, "Pd 4d": {"electrons_per_atom": 9.3, "centre_eV": -3.38, "lower_mark_eV": -5.3, "upper_mark_eV": -1.4}, "Cu 3d": {"electrons_per_atom": 9.8, "centre_eV": -2.27, "lower_mark_eV": -4.0, "upper_mark_eV": -1.1}}, "states_at_the_fermi_level_per_eV_per_atom": 0.63, "mean_states_per_eV_per_atom_in_ranges_from_the_fermi_level": {"−1.5 to 0 eV": 0.93, "−0.3 to 0 eV": 0.7, "0 to 0.3 eV": 0.57, "0 to 1.5 eV": 0.75}, "shares_at_the_fermi_level_percent": {"Fe 3d": 56, "Pd 4d": 19, "Cu 3d": 3, "the rest": 22}, "states_at_the_fermi_level_per_eV_per_atom_of_its_element": {"Fe 3d": 0.89, "Pd 4d": 0.24, "Cu 3d": 0.2}}, "structure": {"cell": {"a": 2.726, "c": 18.346}, "sites": [["Fe", "2g", 0, 0, 0.1011], ["Fe", "2g", 0, 0, 0.3033], ["Pd", "1c", 0.5, 0.5, 0], ["Pd", "2h", 0.5, 0.5, 0.2021], ["Pd", "2h", 0.5, 0.5, 0.4019], ["Cu", "1b", 0, 0, 0.5]], "relaxed_in": "r²SCAN", "starting_structure": "a calculated one from the Alexandria database"}, "ground_state": {"method": "r²SCAN", "program": "our DFT code", "energy_above_hull_meV_per_atom": 20, "magnetic_order": "ferromagnetic"}, "notes_on_the_results": {"notes": ["Within 1.5 eV of the Fermi level the density of states, per eV and atom and averaged over about 0.1 eV, is highest (1.59) at the lower end of that range. Within 1.5 eV of the Fermi level it is lowest (0.49) at +0.55 eV."]}, "run_times": {"this_property": ["Our DFT code, r²SCAN single point with density of states (10 atoms, 507 k-points, 2,304-point k-mesh for the density of states, spin-polarised): 49 s on 16 vCPUs (AMD EPYC)."]}}